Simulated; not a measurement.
{"material": "amorphous Hf₆₄Ti₃₆ oxide", "nominal_atomic_percent": {"Hf": 21.33, "O": 66.67, "Ti": 12.0}, "how_its_cells_were_made": "The learned potential PET-MAD-S 1.6 cooled 6 melts of about 100 atoms (starting temperature 4100 to 4300 K) at 90 to 95 K/ps, with its pressure corrected to DFT's, to 45% of their starting temperature, and then to 300 K in a few ps. VASP, in r²SCAN+rVV10 without spin, then relaxed each glass's atoms and volume at 0 K. Springs kept the hot anions from pairing. So fast a quench leaves more disorder than a real glass has, and the composition may really crystallise or unmix.", "cell": "Number 4 of 6. One cell's values scatter about the glass's.", "atoms_in_the_cell": {"Hf": 21, "O": 66, "Ti": 12}, "structure": {"method": "A learned potential's quench, last relaxed in r²SCAN+rVV10 by our DFT code.", "cubic_cell_side_angstrom": 10.604, "positions_angstrom": {"Hf": [[1.09, 4.38, 8.45], [8.07, 1.82, 0.68], [3.63, 0.55, 3.71], [2.42, 10.39, 0.7], [9.33, 8.78, 7.32], [5.36, 8.23, 5.1], [1.3, 1.33, 5.95], [3.63, 3.24, 6.5], [0.37, 4.32, 0.99], [8.47, 3.74, 8.51], [4.41, 8.6, 8.32], [3.36, 3.18, 1.5], [2.19, 7.59, 2.3], [1.77, 7.25, 6.09], [6.88, 6.6, 7.67], [6.53, 2.66, 3.6], [9.09, 5.11, 5.62], [1.83, 4.88, 4.04], [0.46, 1.49, 2.88], [9.33, 8.16, 4.34], [9.97, 8.96, 1.28]], "O": [[3.51, 1.45, 5.53], [3.64, 4.75, 2.95], [8.26, 3.88, 4.23], [2.86, 7.59, 9.08], [6.66, 0.55, 10.24], [3.58, 8.2, 6.34], [7.11, 0.87, 2.35], [3.28, 5.22, 5.64], [10.12, 1.7, 4.79], [8.0, 2.23, 7.18], [6.08, 8.53, 7.02], [8.98, 9.75, 3.01], [5.89, 6.31, 5.79], [4.66, 2.16, 2.99], [4.45, 4.68, 0.42], [1.26, 5.74, 2.14], [10.12, 4.36, 9.68], [10.08, 7.2, 0.01], [8.64, 9.84, 5.64], [0.19, 8.96, 8.68], [9.87, 2.48, 1.52], [1.62, 0.34, 4.23], [5.28, 10.07, 4.18], [9.13, 10.51, 0.13], [6.92, 3.0, 9.83], [8.17, 7.82, 8.8], [10.09, 4.07, 7.15], [5.06, 6.56, 8.64], [0.25, 8.48, 5.8], [2.51, 1.34, 2.04], [8.65, 7.1, 6.29], [9.09, 5.28, 1.28], [1.45, 8.56, 0.52], [0.9, 6.39, 7.78], [8.4, 10.26, 8.35], [3.23, 4.61, 8.3], [0.56, 10.57, 1.63], [4.28, 1.9, 0.21], [0.18, 8.04, 2.88], [2.31, 7.04, 4.18], [7.59, 4.82, 6.98], [7.61, 5.5, 9.36], [4.47, 1.94, 8.04], [9.29, 2.04, 9.5], [5.31, 3.54, 5.34], [6.79, 6.21, 1.38], [6.05, 4.74, 3.23], [2.32, 10.53, 7.21], [1.67, 5.71, 10.09], [7.19, 8.42, 4.18], [10.35, 0.69, 7.2], [7.39, 3.3, 1.86], [4.82, 6.97, 3.54], [0.41, 5.73, 5.2], [3.66, 10.2, 9.55], [1.28, 0.69, 9.74], [1.89, 3.34, 0.12], [8.71, 6.29, 3.81], [7.27, 1.21, 4.85], [8.0, 8.36, 0.75], [1.88, 2.5, 7.73], [3.16, 9.47, 2.38], [5.84, 8.77, 9.7], [3.74, 6.98, 1.03], [1.84, 3.25, 5.33], [1.31, 3.36, 2.73]], "Ti": [[10.07, 0.49, 9.13], [7.88, 5.08, 2.65], [1.01, 7.45, 9.48], [5.54, 1.84, 9.57], [8.27, 6.57, 0.08], [8.78, 1.14, 6.06], [2.76, 0.93, 8.53], [3.63, 5.78, 9.67], [7.29, 10.28, 3.77], [4.92, 5.26, 4.68], [4.99, 5.97, 1.88], [7.46, 9.43, 9.85]]}}, "density": {"method": "The volume that VASP's r²SCAN+rVV10 gave after the learned potential's quench.", "known_error": "It was 4% from the measured density (root mean square) in 45 oxide glasses and dense films.", "g_per_cm3": 7.49}, "thermal_conductivity": {"method": "Calculated by the harmonic theory of Allen and Feldman, in r²SCAN+rVV10 without spin, by our plane-wave PAW DFT code. That relaxed the cell's atoms again at its volume, to 0.003 eV/Å, and found its force constants by perturbation theory, at 500 eV and Γ. They were interpolated to 4×4×4 wavevectors, with the long-ranged forces of the Born charges. A mode's diffusivity sums its couplings to the others by the heat flux, and we gave that sum's delta function a Gaussian's standard deviation of 1.2 meV, which is four spacings of the lower half of the modes. The modes have Bose–Einstein statistics, and the structure is frozen at every temperature. Anharmonicity, the long free paths of sound waves, any electrons' heat and a film's interfaces are left out.", "known_error": "It usually reads low, and it failed its check on films. For about 55 bulk oxide glasses at room temperature, it gave a median 0.8 of the measured value, and 0.65 to 1.1 for eight in ten. About a quarter of those were measured as diffusivities, which we multiplied by our own heat capacities. For 19 oxide and nitride films the median was 0.8 too, but that range was 0.5 to 1.6, and it predicted the changes between one laboratory's films no better than assuming none. In–Zn and In–Ga–Zn oxides read 0.45 to 0.75, and no oxide of Hf or Zr could be checked. Other temperatures are nearly unchecked, and the cold values can be much lower still, as Si₃N₄'s was at 100 K.", "at_300_k_w_per_m_k": 0.878, "along_x_y_and_z_at_300_k_w_per_m_k": [0.892, 0.834, 0.909], "by_temperature_w_per_m_k": {"100 K": 0.384, "150 K": 0.562, "200 K": 0.701, "250 K": 0.804, "300 K": 0.878, "400 K": 0.972, "500 K": 1.02, "600 K": 1.06}}, "dielectric_response": {"method": "Perturbation theory in r²SCAN+rVV10 by our DFT code, on a shifted 2×2×2 mesh, with the ions' part from the harmonic modes at Γ. One soft mode can dominate that part in a cell.", "known_error": "These weren't themselves checked against measurements. In 356 oxide cells both constants were a median 2% above those of a method in VASP, whose static constant erred by about 25% against measured oxides. That one was 1.6 to 1.8 times too high for five of nine films with much La or Zr, and only 0.4 to 0.6 of the four highest measured constants, those of Nb₂O₅, SrTa₂O₆, LaLuO₃ and a bismuth borate.", "electronic_dielectric_constant": 4.71, "static_dielectric_constant": 20.8, "mean_born_charges_e": {"Hf": 5.15, "O": -2.54, "Ti": 4.94}}, "run_times": ["r²SCAN+rVV10 relaxation, perturbation theory with a field and Allen–Feldman sums in our DFT code (99 atoms): 743 s on 16 vCPUs (AMD EPYC)."]}